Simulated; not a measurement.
{"formula": "LaAgCu2F8", "space_group": "I-4", "property": "relaxed structure and formation energy", "method": {"name": "r²SCAN", "program": "dft", "known_error": "On oxides and halides in our tests, it missed measured formation enthalpies by 0.07 eV per atom and volumes by 1% on average. Its competing phases and elements may have used any of our builds. Put on one zero, their energies agreed within 0.13 meV per atom in nine of ten, but about one magnetic run in fifty ended in another state."}, "notes": ["A learned potential took the relaxation's first steps, and DFT finished it. No distortion of lower symmetry was looked for, except any that an order of spins or orbitals brings, so the crystal may be unstable against one.", "The hull is built from a list of measured and predicted phases of these elements, in the same method. Most of those were relaxed by a learned potential and then loosely by DFT, which in a few left the potential's cell as it was.", "In our tests the cohesive energies of 22 transition metals missed by 0.4 eV per atom on average, and a compound carries its elements' errors in proportion.", "A label such as Cu1 counts that element's sites, in the structure's order.", "The formation energy is relative to fcc Ag, double hcp La, fcc Cu and F₂ molecules.", "Our list of phases has no other structure of this formula, so none was compared.", "r²SCAN can choose the wrong magnetic order, or give one to a crystal that really has none."], "caution": "Some of these results are doubtful; see the notes after them.", "values": {"formation_energy_eV_per_atom": -2.526, "energy_above_hull_meV_per_atom": 92, "cohesive_energy_eV_per_atom": 4.33, "band_gap_eV": 1.32, "gap_is_direct": false, "least_direct_gap_eV": 1.47, "density_g_per_cm3": 5.29, "volume_Å3_per_atom": 13.74, "magnetic_order": "ferromagnetic", "kind_of_order_is_decided_in_this_method": false, "net_moment_μB_per_formula_unit": 2.0, "dimensions_of_bonding": 3, "is_polar": false, "nearest_neighbours_Å": {"Cu–F": 1.88, "La–F": 2.4, "Ag–F": 2.51}, "neighbours": {"Ag": "8 F (4 at 2.51 and 4 at 2.57 Å)", "La": "8 F (4 at 2.40 and 4 at 2.47 Å)", "Cu1": "4 F at 1.88 Å [CuF₄, with angles of 94 and 151°]", "Cu2": "4 F at 1.89 Å [CuF₄, with angles of 93 and 155°]", "F1": "1 Cu at 1.88 Å, 1 La at 2.47 Å and 1 Ag at 2.51 Å", "F2": "1 Cu at 1.89 Å, 1 La at 2.40 Å and 1 Ag at 2.57 Å"}, "shortest_distances_of_other_pairs_Å": {"Ag–La": 3.82, "Ag–Cu": 3.82, "La–Cu": 3.82, "Cu–Cu": 3.82}, "lowest_mixture_of_other_formulas": [{"formula": "AgCuF3", "space_group": "P-1", "share_of_atoms": 0.417, "formation_energy_eV_per_atom": -1.578, "structure_is_from": "the Materials Project"}, {"formula": "LaF3", "space_group": "P-3c1", "share_of_atoms": 0.333, "formation_energy_eV_per_atom": -4.508, "structure_is_from": "the Materials Project"}, {"formula": "CuF2", "space_group": "P2_1/c", "share_of_atoms": 0.25, "formation_energy_eV_per_atom": -1.833, "structure_is_from": "the Materials Project"}], "energy_above_that_mixture_meV_per_atom": 92}, "structure": {"cell": {"a": 5.692, "c": 10.18}, "sites": [["Ag", "2a", 0, 0, 0], ["La", "2c", 0, 0.5, 0.25], ["Cu", "2b", 0, 0, 0.5], ["Cu", "2d", 0, 0.5, 0.75], ["F", "8g", 0.1172, 0.2984, 0.4541], ["F", "8g", 0.1398, 0.7918, 0.7898]], "relaxed_in": "r²SCAN", "before_relaxation": {"source": "a calculated one from the Alexandria database", "space_group": "I-4", "cell": {"a": 5.705, "c": 10.703}, "sites": [["Ag", "2a", 0, 0, 0], ["La", "2c", 0, 0.5, 0.25], ["Cu", "2b", 0, 0, 0.5], ["Cu", "2d", 0, 0.5, 0.75], ["F", "8g", 0.1266, 0.2938, 0.4434], ["F", "8g", 0.1497, 0.7866, 0.7985]]}}, "notes_on_the_results": {"notes": ["Another state ties with parallel spins, which are shown by convention.", "The lowest orders that were compared lie within 1 meV per magnetic atom of each other, so in this method the crystal would order only below about 10 K, if at all, unless other pairs of spins couple more strongly.", "Through its 8 F, Ag shares edges with 4 La, and corners with 8 Cu. Through its 8 F, La shares edges with 4 Ag, and corners with 8 Cu. Through its 4 F, each Cu shares corners with 4 Ag and 4 La.", "The magnetic order is undecided, since the lowest states are too close to rank with confidence.", "The gap depends on the order: in r²SCAN and on the same k-points, another state, with opposed spins and no net moment, has a gap that is 0.12 eV wider.", "The band gap is indirect, from the zone-boundary point k = (0.5, 0, 0.5) to Γ. Both edges of the gap belong to the minority spin. The least direct gap within one spin lies at a point near k = (0.07, 0.47, 0.56). Here k is in the reciprocal axes of the conventional cell.", "Without a U, the gap in r²SCAN of a compound with moments on an open d shell can be several times too narrow."]}, "run_times": {"relaxation_and_ground_state": ["The learned potential PET-MAD, first guess at the structure, which DFT may not use (12 atoms): 11 s on 4 vCPUs (Intel Xeon).", "r²SCAN single point, 5 runs: from 10 s (12 atoms, 4×4×4 k-mesh, light settings) to 38 s (24 atoms, 32 k-points, spin-polarised, light settings) on 4 vCPUs (AMD EPYC), summing to 88 s.", "r²SCAN single point, 3 runs (24 atoms, 32 k-points, spin-polarised, light settings): 15 to 16 s each on 16 vCPUs (AMD EPYC), summing to 47 s.", "r²SCAN relaxation (12 atoms, 5×5×5 k-mesh, spin-polarised, 7 steps): 13 s on 16 vCPUs (AMD EPYC).", "r²SCAN single point, 2 runs (spin-polarised): 21 s (48 atoms, 16 k-points, light settings) and 64 s (24 atoms, 128 k-points) on 16 vCPUs (AMD EPYC).", "r²SCAN single point, 3 runs (12 atoms, spin-polarised): from 31 s to 33 s (both of those: 256 k-points) on 4 vCPUs (AMD EPYC), summing to 96 s.", "r²SCAN single point with band energies, 3 runs (12 atoms, 256 k-points, spin-polarised): from 13 s (bands at 15 k-points) to 25 s (bands at 62 k-points) on 16 vCPUs, summing to 54 s.", "Together these used 66 vCPU-minutes."]}}